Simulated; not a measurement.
{"formula": "RbNaS", "space_group": "P4/nmm", "property": "point defect", "of": {"defect": "interstitial H"}, "method": {"name": "DD-RSH-CAM supercell at one k-point, with the atoms held where r²SCAN+rVV10 left them after a search in PBEsol, and corrected for its size", "program": "VASP 6.6.1, with our DFT code for the band gap and the permittivities, and pydefect 0.10.1 for the correction"}, "notes": ["Charges from +1 to −1 were calculated, in a supercell of 48 atoms whose images lie 12.0 Å apart. There, at one mean-value k-point, away from Γ, VASP relaxed ten defect structures with PBEsol, and then, with r²SCAN+rVV10, the best at each charge that the defect held. A relaxation stops, often at its first step in the second functional, once it is predicted to gain under 4 meV more in the first or 8 meV in the second, and that gain is counted. One that runs out of steps may have up to 50 meV left. The size correction (after Kumagai and Oba) uses a static permittivity of 6.9 to 7.6 by axis.", "VASP then ran DD-RSH-CAM on four of the defect's structures and on the perfect cell, with the atoms held. Those are the states that were stable in r²SCAN or might become so, and the hybrid hasn't tested any other charge. The valence-band top is the perfect cell's highest level, moved by r²SCAN's step from its k-point to the true top, and the gap of 4.8 eV is DD-RSH-CAM's by our DFT code. DD-RSH-CAM's share of exact exchange falls from 100% at short range to 30% at long range, which is the inverse of the crystal's electronic permittivity, and is half way between at 0.4 Å.", "Only its likeliest places were calculated, so a lower one may have been missed. Only the nearest neighbours are listed, so longer bonds may be left out.", "The remaining notes are on the crystal's structure and ground state.", "The gap in r²SCAN+rVV10 is typically 20 to 30% too narrow, by our tests."], "caution": "The crystal's structure or ground state is in some doubt; see the notes after the results.", "structure": {"origin_choice": 2, "cell": {"a": 4.664, "c": 7.508}, "sites": [["Rb", "2c", 0.25, 0.25, 0.3509], ["Na", "2a", 0.75, 0.25, 0], ["S", "2c", 0.25, 0.25, 0.7943]], "relaxed_in": "r²SCAN+rVV10", "starting_structure": "a measured one from the Crystallography Open Database"}, "values": {"host_band_gap_eV": 4.77, "stable_charges": [1, -1], "transition_levels": [{"charges": "+1/-1", "above_valence_band_eV": 3.3, "below_conduction_band_eV": 1.47}]}, "ground_state": {"method": "r²SCAN+rVV10", "program": "our DFT code", "energy_above_hull_meV_per_atom": 0, "magnetic_order": "none"}, "notes_on_the_results": {"notes": ["As the Fermi level rises through the gap, the defect's charge goes from +1 to −1. (+1/−1) lies 3.30 eV above the valence-band top and 1.47 eV below the conduction-band bottom. It takes more than one electron at once (negative U), and there the charge 0 lies 0.54 eV higher.", "Counting from the valence-band top, the study from r²SCAN+rVV10's energies, in HSE06's gap of 3.5 eV, has (+1/0) at 2.00 eV; (0/−1) unsettled at 2.70 eV. That puts (+1/0) 1.46 eV below HSE06's conduction-band bottom. That study's energy at a charge of 0 isn't plain r²SCAN's, whose self-interaction tends to spread a carrier. The trapped electron's energy is taken from its orbital, as calculated in the same structure without that carrier.", "At a charge of +1, it has 1 S at 1.36 Å. At a charge of −1, it has 4 Rb at 2.52 Å.", "With self-interaction taken out, the study in r²SCAN traps an electron 1.46 eV from the conduction-band bottom, at a charge of 0. Methods can differ by half an eV or more on such a carrier, even on one structure.", "The remaining notes are on the crystal's structure and ground state.", "Learned potentials relaxed some other structures of this formula and put them higher, and DFT didn't calculate them, so one may still be lower."], "on_the_method": {"known_error": "This sort of defect wasn't checked systematically, but donors' levels deeper than 0.1 eV were 0.4 eV from measured ones on average, and anion vacancies' 0.2 eV."}}, "run_times": {"this_property": ["Our DFT code, r²SCAN DFPT permittivity and Born charges with their ground state (6 atoms, 75 k-points, further k-points of its own for the field's response): 13 s on 4 vCPUs (AMD EPYC).", "Our DFT code, RPA@r²SCAN dielectric matrix at one q-point with its ground state (6 atoms, 4 k-points, 681 empty bands, 150 eV screening cutoff): 18 s on 16 vCPUs (Intel Xeon).", "Our DFT code, DD-RSH-CAM single point (6 atoms, 75 k-points): 19 s on 16 vCPUs (Intel Xeon).", "Our DFT code, DD-RSH-CAM's screened stand-in single point with band energies (6 atoms, 75 k-points, bands at 1 k-point): 25 s on 16 vCPUs (Intel Xeon).", "Our DFT code, r²SCAN single point, 2 runs (6 atoms): 6 s (75 k-points) and 9 s (256 k-points) on 4 vCPUs (AMD EPYC).", "Our DFT code, r²SCAN single point with band energies, 3 runs (6 atoms, 75 k-points): from 4 s (bands at 5 k-points) to 10 s (bands at 63 k-points) on 4 vCPUs (AMD EPYC), summing to 22 s.", "Our DFT code, HSE06 single point (6 atoms, 32 k-points): 8 s on 16 vCPUs (Intel Xeon).", "Our DFT code, r²SCAN single point with band energies (6 atoms, 128 k-points, bands at 4 k-points): 5 s on 4 vCPUs (Intel Xeon).", "Our DFT code, r²SCAN DFPT Γ-point phonons, permittivity and Born charges with their ground state (6 atoms, 75 k-points, further k-points of its own for the field's response): 22 s on 4 vCPUs (Intel Xeon).", "pydefect, finite-size charge corrections, 16 runs: 2 to 4 s each on 4 vCPUs, summing to 45 s.", "Its runs, timed or not, include those on the perfect crystal, and the semilocal search for the defect's structures."]}}